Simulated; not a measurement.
{"formula": "Mg5InSn6", "space_group": "Immm", "property": "relaxed structure and formation energy", "method": {"name": "r²SCAN", "program": "dft", "known_error": "On alloys and other crystals with few anions or none in our tests, it missed measured formation enthalpies by 0.05 eV per atom and volumes by 1.5% on average. Its competing phases and elements may have used any of our builds. Put on one zero, their energies agreed within 0.13 meV per atom in nine of ten, but about one magnetic run in fifty ended in another state."}, "notes": ["The values with spin–orbit coupling rest on a further run, with no atom moved. All the others leave it out.", "The hull is built from a list of measured and predicted phases of these elements, in the same method. Most of those were relaxed by a learned potential and then loosely by DFT, which in a few left the potential's cell as it was.", "The states at the Fermi level are averaged over about 0.1 eV.", "A label such as Mg1 counts that element's sites, in the structure's order.", "The formation energy is relative to hcp Mg, tetragonal In and grey Sn.", "Our list of phases has no other structure of this formula, so none was compared.", "r²SCAN puts grey tin, the reference for Sn, about 0.1 eV per atom too far below white tin, the metal (against the real difference in Mehl et al., arXiv:2010.07168). So a metal's formation energy can be about 0.1 eV too high for each Sn atom, as our fit to measured intermetallics also finds, with a wide scatter. That changes its energy above the hull only where elemental Sn is a competing phase."], "values": {"formation_energy_eV_per_atom": -0.041, "energy_above_hull_meV_per_atom": 122, "cohesive_energy_eV_per_atom": 2.58, "band_gap_eV": 0.0, "states_at_fermi_level_per_eV_per_atom": 0.36, "unenhanced_sommerfeld_coefficient_mJ_per_K2_per_mol_of_atoms": 0.86, "density_g_per_cm3": 5.46, "volume_Å3_per_atom": 24.03, "magnetic_order": "none", "formation_energy_with_spin_orbit_eV_per_atom": -0.039, "band_gap_with_spin_orbit_eV": 0.0, "states_at_fermi_level_with_spin_orbit_per_eV_per_atom": 0.36, "dimensions_of_bonding": 3, "is_polar": false, "nearest_neighbours_Å": {"Mg–Sn": 3.11, "Mg–In": 3.23}, "neighbours": {"Mg1": "8 Sn (4 at 3.13 and 4 at 3.16 Å) and 4 Mg at 3.39 Å", "Mg2": "8 Sn (2 at 3.16, 2 at 3.17 and 4 at 3.31 Å), 2 In at 3.23 Å and 2 Mg at 3.34 Å", "Mg3": "8 Sn (2 at 3.11, 2 at 3.13 and 4 at 3.21 Å) and 4 Mg (2 at 3.34 and 2 at 3.39 Å)", "In": "4 Mg at 3.23 Å and 8 Sn (4 at 3.24 and 4 at 3.35 Å) [cuboctahedron]", "Sn1": "6 Mg (2 at 3.13 and 4 at 3.16 Å), 4 Sn at 3.35 Å and 2 In at 3.35 Å [cuboctahedron]", "Sn2": "7 Mg at 3.11 to 3.31 Å, 1 In at 3.24 Å and 4 Sn (2 at 3.27 and 2 at 3.35 Å) [cuboctahedron]"}, "lowest_mixture_of_other_formulas": [{"formula": "Mg2Sn", "space_group": "Fm-3m", "share_of_atoms": 0.625, "formation_energy_eV_per_atom": -0.26, "structure_is_from": "the Materials Project"}, {"formula": "Sn", "share_of_atoms": 0.292}, {"formula": "In", "share_of_atoms": 0.083}], "energy_above_that_mixture_meV_per_atom": 122}, "structure": {"cell": {"a": 4.836, "b": 8.728, "c": 13.664}, "sites": [["Mg", "2a", 0, 0, 0], ["Mg", "4i", 0, 0, 0.3428], ["Mg", "4j", 0.5, 0, 0.1738], ["In", "2d", 0.5, 0, 0.5], ["Sn", "4h", 0, 0.2662, 0.5], ["Sn", "8l", 0, 0.2411, 0.1695]], "relaxed_in": "r²SCAN", "before_relaxation": {"source": "a calculated one from the Alexandria database", "space_group": "C2/m", "cell": {"a": 9.881, "b": 14.056, "c": 4.831, "beta": 118.43}, "sites": [["Mg", "2a", 0, 0, 0], ["Mg", "4g", 0, 0.3406, 0], ["Mg", "4h", 0, 0.1742, 0.5], ["In", "2d", 0, 0.5, 0.5], ["Sn", "4i", 0.2331, 0, 0.7347], ["Sn", "8j", 0.242, 0.1692, 0.2406]]}}, "notes_on_the_results": {"notes": ["DFT reaches this structure both by itself and after a learned potential has taken the relaxation's first steps. No distortion of lower symmetry was looked for, except any that an order of spins or orbitals brings, so the crystal may be unstable against one.", "The crystal's relaxation began in space group C2/m with 12 atoms in the primitive cell, and ended within 0.03 Å of the higher symmetry of space group Immm.", "The relaxed crystal is itself among the listed phases, one from Alexandria.", "No moments survive from a start with parallel spins."]}, "run_times": {"relaxation_and_ground_state": ["The learned potential PET-MAD, first guess at the structure, which DFT may not use (12 atoms): 9 s on 4 vCPUs (AMD EPYC).", "r²SCAN single point, 5 runs (12 atoms): from 9 s (135 k-points, light settings) to 19 s (45 k-points, spin-polarised) on 4 vCPUs (AMD EPYC), summing to 78 s.", "r²SCAN relaxation, 4 runs (12 atoms): from 9 s (48 k-points, 5 steps) to 23 s (135 k-points, 11 steps) on 16 vCPUs (AMD EPYC), summing to 72 s.", "r²SCAN single point with band energies (12 atoms, 192 k-points, bands at 135 k-points): 13 s on 16 vCPUs (AMD EPYC).", "r²SCAN single point with density of states (12 atoms, 108 k-points, 864-point k-mesh for the density of states): 12 s on 16 vCPUs (AMD EPYC).", "r²SCAN+SOC single point with density of states (12 atoms, 108 k-points, 864-point k-mesh for the density of states): 36 s on 16 vCPUs (AMD EPYC).", "Together these used 41 vCPU-minutes."]}}